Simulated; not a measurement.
{"formula": "Pb3Te2I2", "space_group": "C2/m", "property": "refractive index and optical absorption", "method": {"name": "r²SCAN+rVV10 by independent particles, moved to HSE06's gap, without excitons, local fields, phonons or spin–orbit coupling", "program": "dft", "known_error": "In our test on PbTe, whose gap spin–orbit coupling nearly closes, this method falsely made it a solar cell of 28% efficiency."}, "notes": ["If p, d or f levels of Pb, Te and I form a band edge, spin–orbit coupling mixes them, which can brighten a weak or forbidden transition, though not one that parity forbids, and can shrink the spread between polarisations.", "The onsets share the error of HSE06's gap. In our tests on ten halides of Tl or Pb, HSE06 without spin–orbit coupling missed the measured gap by 0.3 eV on average, either way.", "In our tests on five halides of Tl or Pb, HSE06's gap with the coupling was 0.4 to 1.0 eV narrower than the measured one.", "Coordinates of k are in the reciprocal axes of the conventional cell.", "The remaining notes are on the crystal's structure and ground state.", "Without spin–orbit coupling, the gap in r²SCAN+rVV10 of a compound of Pb, Bi or Po can be far wider than the real one, as it is in PbTe and Bi₂Te₃.", "With spin–orbit coupling a gap in r²SCAN+rVV10 is usually too narrow, so it needn't be nearer the real one than the gap without."], "caution": "Some of these results are doubtful; see the notes after them.", "values": {"refractive_index_at_long_wavelengths": 3.33, "electronic_permittivity": 11.1, "refractive_index_at_589_nm": 4.59, "refractive_index_at_589_nm_by_polarisation": {"at 22° from c": 3.6, "at 13° from a": 4.61, "along b": 5.55}, "birefringence_at_long_wavelengths": 0.49, "birefringence_at_589_nm": 1.946, "abbe_number": null, "onset_of_direct_absorption_at_1_per_μm_eV": 1.8, "onset_above_band_gap_eV": 0.15, "onset_of_direct_absorption_at_10_per_μm_eV": 2.16, "direct_absorption_at_589_nm_per_μm": 6.9, "efficiency_of_an_ideal_solar_cell_0.5_μm_thick_by_direct_absorption_percent": 24.4}, "structure": {"cell": {"a": 15.104, "b": 4.577, "c": 7.922, "beta": 98.75}, "sites": [["Pb", "2a", 0, 0, 0], ["Pb", "4i", 0.2554, 0, 0.7725], ["Te", "4i", 0.374, 0, 0.1263], ["I", "4i", 0.1162, 0, 0.3774]], "relaxed_in": "r²SCAN+rVV10", "starting_structure": "a calculated one from the Alexandria database"}, "ground_state": {"method": "r²SCAN+rVV10", "program": "dft", "energy_above_hull_meV_per_atom": 27, "magnetic_order": "none"}, "notes_on_the_results": {"notes": ["Spin–orbit coupling takes much of HSE06's gap, so this spectrum, which lacks it, may be far from the real one.", "Every transition is moved up by 0.20 eV, which makes the least direct gap 1.69 eV, as in HSE06. The band gap in HSE06 is 1.65 eV, and without phonons nothing is absorbed between the two.", "The transition across r²SCAN+rVV10's least direct gap, at a point near k = (0.88, 0, 0.17), is weak: its Kane energy 2|p|²/m is 0.97 eV, as a mean over polarisations. The first transition at that point whose mean Kane energy is 1 eV or more lies 0.39 eV higher.", "Some polarisation reaches 1 per μm at 1.73 eV, and at 2.24 eV all of them do, a spread of 0.51 eV. The first polarisation lies at 22° from a and the last nearly perpendicular to the ab plane, 76° apart.", "Up to 9 eV, the mean ε₂, smoothed by 0.1 eV, has peaks of 24 at 2.8 eV and 4.0 at 7.3 eV.", "Light of 589 nm lies above the direct gap, so the index there is the real part of a complex one, which we haven't tested and which can change fast with the wavelength. The mean index rises by 1.1888 from 656 to 486 nm, for an Abbe number of 3.0, which doesn't count, since the crystal absorbs at or near those wavelengths.", "The mean indices, the absorption, its onsets and the efficiency are from n and k averaged over the three principal polarisations, whose permittivities are the eigenvalues of the complex tensor. The electronic permittivity is the mean of those eigenvalues in the static limit, and so needn't be the mean index squared. At 589 nm the three polarisations have indices of 3.60, 4.61 and 5.55, and coefficients 4πk/λ of 0.23, 5.1 and 15 per μm. The onsets that are given for single polarisations are for linear ones, which needn't be these. Where the polarisations differ much, a real film or powder can be far from their mean, depending on its grains' size and orientation.", "Sunlight (AM1.5G) offers 24.1 mA/cm² above the band gap of 1.65 eV, of which a film 500 nm thick on a mirror, with no reflection at its front, absorbs 19.7. With only the radiative loss of a perfect absorber with that gap, a film's efficiency would be 24.4%.", "Spin–orbit coupling, which is left out, narrows the least direct gap by 0.86 eV, and may move the onsets by as much. The absorption at 589 nm could then be much stronger. A solar cell's efficiency could be far from this one."]}, "run_times": {"this_property": ["HSE06 single point with band energies (7 atoms, 72 k-points, bands at 5 k-points): 45 s on 16 vCPUs (Intel Xeon).", "r²SCAN+rVV10 single point with independent-particle optics (7 atoms, 72 k-points, 36-point k-mesh for the optics, 100 bands, k·p interpolation between the k-points): 82 s on 4 vCPUs (Intel Xeon).", "r²SCAN+rVV10 single point with independent-particle optics (7 atoms, 72 k-points, 1 k-point for the optics, 13 empty bands): 38 s on 4 vCPUs (Intel Xeon).", "Together these used 20 vCPU-minutes."]}}